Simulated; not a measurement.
{"formula": "CsH2PO4", "space_group": "P2_1/m", "property": "relaxed structure and ground state", "method": {"name": "optB88-vdW", "program": "VASP 6.6.1", "in_general": "The crystal is relaxed with density functional theory in VASP, a plane-wave PAW code, using optB88-vdW, a nonlocal van der Waals functional, with spin. DFT starts from a learned potential's guess (PET-MAD or PET-OMat) where that lies near the starting structure, and from the starting structure too where the guess goes far. A few collinear magnetic orders are tried wherever a moment survives, and the relaxation keeps the starting symmetry unless such an order lowers it. All this is at 0 K, for perfectly ordered crystals, without zero-point energy, spin–orbit coupling or a Hubbard U. VASP gives the energies, forces and stresses, and our own optimiser moves the atoms and the cell, with the stress corrected for the finite cutoff.", "caveats": ["In the real crystal, the H of each of the shortest hydrogen bonds lies in one of two places at random. Here it lies midway between them."]}, "values": {"volume_Å3_per_atom": 14.29, "density_g_per_cm3": 3.34, "formation_energy_eV_per_atom": -1.926, "band_gap_eV": 5.31, "least_direct_gap_eV": 5.42, "magnetic_order": "none"}, "structure": {"cell": {"a": 4.932, "b": 6.256, "c": 7.782, "beta": 107.82}, "sites": [["Cs", "2e", 0.4798, 0.25, 0.7382], ["H", "2a", 0, 0, 0], ["H", "2e", 0.6777, 0.25, 0.3603], ["P", "2e", 0.0276, 0.25, 0.2379], ["O", "2e", 0.3479, 0.25, 0.322], ["O", "2e", 0.8932, 0.25, 0.4], ["O", "4f", 0.0876, 0.5457, 0.8758]], "relaxed_in": "optB88-vdW", "starting_structure": "a calculated one from the Materials Project", "before_relaxation": {"space_group": "P2_1/m", "cell": {"a": 4.949, "b": 6.589, "c": 8.039, "beta": 107.82}, "sites": [["Cs", "2e", 0.4494, 0.25, 0.7318], ["H", "2a", 0, 0, 0], ["H", "2e", 0.6723, 0.25, 0.345], ["P", "2e", 0.0316, 0.25, 0.2298], ["O", "2e", 0.3501, 0.25, 0.318], ["O", "2e", 0.8885, 0.25, 0.3828], ["O", "4f", 0.0796, 0.5555, 0.8802]]}}, "measured": ["Measured at an unlisted temperature, in space group P2_1: a = 4.883 Å, b = 6.372 Å, c = 7.906 Å and β = 107.73° (Itoh et al., Journal of the Physical Society of Japan 52, 2626, 1983; COD 1535907). That crystal had deuterium in place of hydrogen. The relaxed volume is 2.4% smaller. The relaxed crystal is more symmetric than the measured one: its cell's shape differs by strains of up to 1.9%, and its atoms are displaced by up to 0.20 Å."], "notes_on_the_results": {"notes": ["Relaxed CsH₂PO₄: space group P2_1/m, 16 atoms in the primitive cell, 14.29 Å³ per atom, 3.34 g/cm³", "Neighbours: Cs has 13 O at 3.09 to 3.79 Å. H1 has 2 O at 1.21 Å (180° apart). H2 has 1 O at 1.01 Å, and faces 1 O at 1.56 Å (O–H···O 174°). P has 4 O (1 at 1.51, 2 at 1.56 and 1 at 1.59 Å). O1 has 1 P at 1.51 Å and 3 Cs (1 at 3.10 and 2 at 3.31 Å). O2 has 1 H at 1.01 Å, 1 P at 1.59 Å and 4 Cs (1 at 3.26, 2 at 3.62 and 1 at 3.79 Å). O3 has 1 H at 1.21 Å, 1 P at 1.56 Å and 3 Cs (1 at 3.09, 1 at 3.36 and 1 at 3.40 Å). The shortest Cs–P distance is 3.85 Å.", "Formation energy: −1.926 eV per atom, from bcc Cs (space group Im-3m), H₂ molecules, black P (space group Cmce; measured enthalpies start from red P or else from white P, which lies higher) and O₂ molecules.", "Magnetism: no moments survive from a start with parallel spins.", "Band gap (optB88-vdW): 5.31 eV, indirect, from the zone-boundary point k = (0.5, 0, 0) to Γ. The least direct gap is 5.42 eV, at Γ. Here k is in the reciprocal axes of the conventional cell."]}, "run_times": {"this_calculation": ["The learned potential PET-MAD, first guess at the structure, which DFT may not use (16 atoms): 13 s on 4 vCPUs (Intel Xeon).", "VASP, optB88-vdW single point, 2 runs (16 atoms): 38 s (24 k-points, spin-polarised, light settings) and 54 s (90 k-points) on 32 vCPUs (Intel Xeon).", "The learned potential PET-OMat, finite-difference Hessian to precondition DFT's relaxation (16 atoms): 10 s on 4 vCPUs (Intel Xeon).", "VASP, optB88-vdW relaxation (16 atoms, 24 k-points, 4 steps): 91 s on 32 vCPUs (Intel Xeon).", "VASP, optB88-vdW single point with band energies (16 atoms, 54 k-points, bands at 130 k-points): 94 s on 32 vCPUs (Intel Xeon).", "Together these used 2.5 vCPU-hours."]}}